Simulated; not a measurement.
{"formula": "AgAsSeS", "space_group": "Pm", "property": "surface energy and work function", "of": {"face": "(0 0 1)", "terminations": ["Ag, with S at 0.55 Å beneath it as cut", "Se, with As at 0.53 Å beneath it as cut"]}, "method": {"name": "r²SCAN on a slab", "program": "dft", "known_error": "In our r²SCAN tests, work functions were 0.2 eV too low on average and up to 0.7 (37 faces of 16 crystals), and five elements' mean surface energies within 21% of measurement; compounds' are untested."}, "notes": ["The surface stress is rough: in our test on one face of a metal, it went from 0.8 to 1.9 N/m with the mesh and the thickness.", "The cut breaks 6.7 Ag–Se (2.67 Å) bonds per nm², for the two new faces together.", "The slab's two sides differ, so its energy and stress are their means, and any pair of numbers is in the order of the terminations.", "The slab is bare and stoichiometric. A learned potential (PET-OMat) chose its cut and starting positions, from which r²SCAN relaxed it, with its middle held. A reconstruction may have been missed, and no other thickness was tried.", "The remaining notes are on the crystal's structure and ground state.", "r²SCAN puts Cu's and Ag's filled d levels too high, so such a compound's gap is typically 0.6 to 1.1 eV too narrow, and can close."], "caution": "Some of these results are doubtful; see the notes after them.", "values": {"mean_surface_energy_J_per_m2": 0.27, "work_function_eV": [4.0, 5.34], "mean_tensile_surface_stress_averaged_over_directions_N_per_m": -0.1, "outer_atoms_move_out_from_slab_middle_A": [{"Ag": -0.26}, {"Se": -0.02}]}, "structure": {"cell": {"a": 3.994, "b": 3.764, "c": 5.938, "beta": 94.25}, "sites": [["Ag", "1a", 0, 0, 0], ["As", "1b", 0.5032, 0.5, 0.538], ["Se", "1a", 0.0914, 0, 0.4492], ["S", "1b", 0.5257, 0.5, 0.9071]], "relaxed_in": "r²SCAN", "starting_structure": "a calculated one from the Alexandria database", "slab": {"atoms": 24, "thickness_A": 17.8, "surface_cell": {"a": 3.99, "b": 7.53, "gamma": 90.0}}}, "ground_state": {"method": "r²SCAN", "program": "dft", "energy_above_hull_meV_per_atom": 23, "magnetic_order": "none"}, "notes_on_the_results": {"notes": ["Relaxing doubles the face's cell.", "It moves S atoms by up to 1.4 Å, so the values are of a face that has rearranged, and may no longer end as it was cut.", "The atoms of so soft a crystal can stay where the learned potential left them, with forces under the limit, so the outer atoms' moves are unsure."]}, "run_times": {"this_property": ["The learned potential PET-OMat, first guess at the structure, which DFT may not use (4 atoms): 8 s on 4 vCPUs (AMD EPYC).", "The learned potential PET-OMat, screening and relaxations of candidate slabs, 3 runs (at most 112 atoms): from 45 s (1 face) to 3.4 min (12 faces) on 16 vCPUs, summing to 6.0 min.", "r²SCAN relaxation in a fixed cell, 5 runs (cell with vacuum): from 58 s (32 atoms, 35 k-points, 6 steps) to 5.2 min (32 atoms, 36 k-points, 9 steps) on 16 vCPUs, summing to 12 min.", "r²SCAN single point, 10 runs: from 14 s (8 atoms, 1,088 k-points) to 77 s (32 atoms, 64 k-points, cell with vacuum) on 16 vCPUs, summing to 6.2 min.", "r²SCAN single point with band energies, 3 runs (cell with vacuum): from 24 s (16 atoms, 150 k-points, bands at 33 k-points) to 91 s (32 atoms, 70 k-points, bands at 29 k-points) on 16 vCPUs (AMD EPYC), summing to 3.1 min.", "Together these used 7.2 vCPU-hours.", "These runs were for 5 cuts of its faces together."]}}